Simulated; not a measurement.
{"formula": "C28H40Cl4N2Nb", "space_group": "P1", "property": "band gap", "method": {"name": "HSE06, without phonons or spin–orbit coupling", "program": "dft"}, "notes": ["The least direct gap is taken within one spin.", "An atomic sphere holds only a third to three quarters of a 4d or 5d ion's spin.", "Coordinates of k are in the reciprocal axes of the conventional cell.", "The remaining notes are on the crystal's structure and ground state.", "r²SCAN+rVV10 can choose the wrong magnetic order, or give one to a crystal that really has none."], "caution": "The crystal's structure or ground state is in some doubt; see the notes after the results.", "structure": {"cell": {"a": 8.777, "b": 8.856, "c": 10.599, "alpha": 83.17, "beta": 71.31, "gamma": 67.44}, "sites": [["N", "1a", -0.0029, 0.0011, 0.0006], ["N", "1a", 0.1949, 0.9383, 0.7593], ["H", "1a", 0.0642, 0.1969, 0.6526], ["H", "1a", 0.0736, 0.1599, 0.155], ["H", "1a", 0.0785, 0.2118, 0.3604], ["H", "1a", 0.1276, 0.4978, 0.2294], ["H", "1a", 0.1144, 0.4383, 0.5427], ["H", "1a", 0.1349, 0.742, 0.0996], ["H", "1a", 0.1577, 0.2653, 0.0135], ["H", "1a", 0.1672, 0.7766, 0.3724], ["H", "1a", 0.2675, 0.8521, 0.2207], ["H", "1a", 0.2794, 0.3207, 0.4069], ["H", "1a", 0.2958, 0.0806, 0.061], ["H", "1a", 0.3112, 0.2994, 0.5651], ["H", "1a", 0.3254, 0.6394, 0.2451], ["H", "1a", 0.3455, 0.2032, 0.7865], ["H", "1a", 0.3692, 0.0618, 0.314], ["H", "1a", 0.3551, 0.4824, 0.6613], ["H", "1a", 0.3873, 0.6715, 0.7995], ["H", "1a", 0.4257, 0.3831, 0.157], ["H", "1a", 0.4669, 0.0273, 0.6829], ["H", "1a", 0.4712, 0.0235, 0.8493], ["H", "1a", 0.493, 0.3802, 0.7608], ["H", "1a", 0.485, 0.4404, 0.9882], ["H", "1a", 0.5165, 0.2331, 0.0301], ["H", "1a", 0.5523, 0.3391, 0.3294], ["H", "1a", 0.5829, 0.4024, 0.5886], ["H", "1a", 0.6033, 0.7925, 0.263], ["H", "1a", 0.6241, 0.5276, 0.191], ["H", "1a", 0.6535, 0.5939, 0.4434], ["H", "1a", 0.6192, 0.1385, 0.5049], ["H", "1a", 0.6619, 0.7154, 0.7486], ["H", "1a", 0.6937, 0.5087, 0.7929], ["H", "1a", 0.683, 0.5655, 0.0185], ["H", "1a", 0.7638, 0.5625, 0.6246], ["H", "1a", 0.794, 0.2718, 0.9685], ["H", "1a", 0.8442, 0.4578, 0.0956], ["H", "1a", 0.8555, 0.8714, 0.4454], ["H", "1a", 0.9056, 0.3286, 0.4926], ["H", "1a", 0.9167, 0.6167, 0.2215], ["H", "1a", 0.9595, 0.1153, 0.4865], ["H", "1a", 0.9715, 0.6152, 0.3688], ["Nb", "1a", 0.9617, 0.879, 0.8492], ["C", "1a", 0.0129, 0.2112, 0.4672], ["C", "1a", 0.0193, 0.6136, 0.26], ["C", "1a", 0.0777, 0.7573, 0.2071], ["C", "1a", 0.1271, 0.0536, 0.9663], ["C", "1a", 0.1381, 0.1853, 0.5473], ["C", "1a", 0.164, 0.1445, 0.0553], ["C", "1a", 0.2157, 0.3183, 0.5138], ["C", "1a", 0.217, 0.7566, 0.2649], ["C", "1a", 0.2379, 0.018, 0.8316], ["C", "1a", 0.2772, 0.0159, 0.5223], ["C", "1a", 0.3052, 0.8995, 0.6231], ["C", "1a", 0.3869, 0.9732, 0.3932], ["C", "1a", 0.3892, 0.0697, 0.7837], ["C", "1a", 0.4425, 0.7478, 0.597], ["C", "1a", 0.4783, 0.4627, 0.6768], ["C", "1a", 0.4849, 0.6252, 0.7046], ["C", "1a", 0.5195, 0.8219, 0.3641], ["C", "1a", 0.5217, 0.3444, 0.0598], ["C", "1a", 0.5469, 0.711, 0.4656], ["C", "1a", 0.6557, 0.2209, 0.3026], ["C", "1a", 0.661, 0.6021, 0.7186], ["C", "1a", 0.6927, 0.1085, 0.4014], ["C", "1a", 0.7029, 0.3155, 0.0663], ["C", "1a", 0.7144, 0.4754, 0.0949], ["C", "1a", 0.7499, 0.1864, 0.1689], ["C", "1a", 0.8258, 0.9585, 0.3677], ["C", "1a", 0.886, 0.0342, 0.1372], ["C", "1a", 0.9262, 0.9185, 0.2359], ["Cl", "1a", 0.0136, 0.7615, 0.6464], ["Cl", "1a", 0.1, 0.6093, 0.9201], ["Cl", "1a", 0.7005, 0.8774, 0.0035], ["Cl", "1a", 0.7912, 0.128, 0.7707]], "relaxed_in": "r²SCAN+rVV10", "starting_structure": "a measured one from the Crystallography Open Database"}, "values": {"band_gap_eV": 1.46, "gap_type": "between opposite spins", "valence_top_at": "zone-boundary point k = (0, 0, 0.5)", "conduction_bottom_at": "zone-boundary point k = (0.5, 0.5, 0)", "least_direct_gap_eV": 1.92, "least_direct_gap_at": "zone-boundary point k = (0, 0, 0.5)", "sizes_of_the_largest_moments_within_atomic_spheres_μB": {"Nb": 0.31}}, "ground_state": {"method": "r²SCAN+rVV10", "program": "dft", "energy_above_hull_meV_per_atom": 110, "band_gap_eV": 0.75, "magnetic_order": "ferromagnetic", "kind_of_order_is_decided_in_this_method": false}, "notes_on_the_results": {"notes": ["The valence top is in the majority spin, and the conduction bottom in the other.", "The remaining notes are on the crystal's structure and ground state.", "The magnetic order is undecided, since the lowest states are too close to rank with confidence."]}, "run_times": {"this_property": ["HSE06 single point with band energies (75 atoms, 12 k-points, bands at 6 k-points, spin-polarised): 2.3 min on 32 vCPUs (Intel Xeon)."]}}